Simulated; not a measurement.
{"formula": "Pt3Ag", "space_group": "R-3m", "property": "relaxed structure and formation energy", "method": {"name": "r²SCAN", "program": "dft", "known_error": "On alloys and other crystals with few anions or none in our tests, it missed measured formation enthalpies by 0.05 eV per atom and volumes by 1.5% on average. Its competing phases and elements may have used any of our builds. Put on one zero, their energies agreed within 0.13 meV per atom in nine of ten, but about one magnetic run in fifty ended in another state."}, "notes": ["A learned potential took the relaxation's first steps, and DFT finished it. No distortion of lower symmetry was looked for, except any that an order of spins or orbitals brings, so the crystal may be unstable against one.", "The values with spin–orbit coupling rest on a further run, with no atom moved. All the others leave it out.", "The hull is built from a list of measured and predicted phases of these elements, in the same method. Most of those were relaxed by a learned potential and then loosely by DFT, which in a few left the potential's cell as it was.", "In our tests the cohesive energies of 22 transition metals missed by 0.4 eV per atom on average, and a compound carries its elements' errors in proportion.", "The states at the Fermi level are averaged over about 0.1 eV.", "A label such as Pt1 counts that element's sites, in the structure's order.", "The formation energy is relative to fcc Pt and fcc Ag."], "structure": {"cell": {"a": 2.769, "c": 28.272}, "sites": [["Pt", "3a", 0, 0, 0], ["Pt", "6c", 0, 0, 0.251], ["Ag", "3b", 0, 0, 0.5]], "relaxed_in": "r²SCAN", "before_relaxation": {"source": "a calculated one from the Alexandria database", "space_group": "R-3m", "cell": {"a": 2.793, "c": 28.392}, "sites": [["Pt", "3a", 0, 0, 0], ["Pt", "6c", 0, 0, 0.2511], ["Ag", "3b", 0, 0, 0.5]]}}, "values": {"formation_energy_eV_per_atom": -0.013, "energy_above_hull_meV_per_atom": 28, "cohesive_energy_eV_per_atom": 4.99, "band_gap_eV": 0.0, "states_at_fermi_level_per_eV_per_atom": 1.01, "unenhanced_sommerfeld_coefficient_mJ_per_K2_per_mol_of_atoms": 2.37, "density_g_per_cm3": 18.39, "volume_Å3_per_atom": 15.65, "magnetic_order": "none", "formation_energy_with_spin_orbit_eV_per_atom": -0.01, "band_gap_with_spin_orbit_eV": 0.0, "states_at_fermi_level_with_spin_orbit_per_eV_per_atom": 1.05, "dimensions_of_bonding": 3, "is_polar": false, "nearest_neighbours_Å": {"Ag–Ag": 2.77, "Pt–Pt": 2.77}, "neighbours": {"Pt1": "12 Pt (6 at 2.77 and 6 at 2.82 Å) [cuboctahedron]", "Pt2": "9 Pt (6 at 2.77 and 3 at 2.82 Å) and 3 Ag at 2.87 Å [cuboctahedron]", "Ag": "6 Ag at 2.77 Å and 6 Pt at 2.87 Å [cuboctahedron]"}, "lowest_mixture_of_other_formulas": [{"formula": "PtAg", "space_group": "R-3m", "share_of_atoms": 0.5, "formation_energy_eV_per_atom": -0.082, "structure_is_from": "the Materials Project"}, {"formula": "Pt", "share_of_atoms": 0.5}], "energy_above_that_mixture_meV_per_atom": 28}, "measured": ["Measured on AgPt3 (Pm-3m): volume 14.83 Å³/atom (diffraction)."], "notes_on_the_results": {"notes": ["Another structure of this formula, one from the Materials Project in space group Pm-3m, lies 16 meV per atom above the crystal.", "The relaxed crystal is itself among the listed phases, one from Alexandria.", "No lower state came from starting with parallel or opposed spins. The first, coarse run had moments, which died in the relaxation."]}, "run_times": {"relaxation_and_ground_state": ["The learned potential PET-MAD, first guess at the structure, which DFT may not use (4 atoms): 17 s on 4 vCPUs (AMD EPYC).", "r²SCAN single point, 8 runs: from 5 s (4 atoms, 675 k-points, light settings) to 14 s (8 atoms, 361 k-points, spin-polarised, light settings) on 4 vCPUs (AMD EPYC), summing to 69 s.", "r²SCAN single point, 2 runs (8 atoms, 392 k-points, spin-polarised, light settings): 11 to 13 s each on 16 vCPUs (AMD EPYC).", "r²SCAN relaxation, 2 runs (4 atoms, 675 k-points, spin-polarised, 4 steps): 17 to 18 s each on 4 vCPUs (AMD EPYC).", "r²SCAN relaxation (4 atoms, 3,456 k-points, 6 steps): 12 s on 16 vCPUs (Intel Xeon).", "r²SCAN single point with band energies (4 atoms, 784 k-points, bands at 338 k-points): 13 s on 4 vCPUs (AMD EPYC).", "r²SCAN single point with density of states (4 atoms, 2,312 k-points): 19 s on 4 vCPUs (AMD EPYC).", "r²SCAN+SOC single point with density of states (4 atoms, 2,312 k-points): 16 s on 16 vCPUs (AMD EPYC).", "Together these used 24 vCPU-minutes."]}}